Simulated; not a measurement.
{"formula": "HfMoSn4", "space_group": "I4/mcm", "property": "orbital make-up of the electronic states", "method": {"name": "r²SCAN, with Löwdin's projections of the states", "program": "our DFT code", "known_error": "In our tests on 61 crystals, our DFT code and VASP agreed within 0.05 eV on a centre and 1 point on a share nine times in ten, but another choice of orbitals often changes a share by 10 to 60% of itself, and typically moves a centre by 0.1 eV, or by 0.3 for an early metal's d and 0.7 for a metal's p."}, "notes": ["Our DFT code projects the states on free atoms' orbitals, made orthogonal by Löwdin's method, and our own script averages over energy, so counts and shares are approximate.", "A shell's centre is the mean energy of the middle 80% of its filled states, over all its element's atoms, and its marks are the means around their 10% and 90% points. Its count includes its share of the bonds, so a formally empty shell has one too.", "Energies are from the Fermi level, and states are counted down to −17 eV. A shell may have gaps between its marks, so its centre is a mean and needn't be a level. Weight in a distant band can pull a mark far out, and the centre too.", "Densities of states are of both spins, and are converged to about 5%, except beside narrow peaks and in dips. Those at the Fermi level are averaged over about 0.1 eV, so beside a steep edge they take in its tail.", "The rest of the states lies in shells that aren't named, such as most elements' outer s, or in no orbital, as between the atoms. Most metals' empty p shells aren't projected on, so their neighbours' counts and shares take in part of that weight.", "These states are calculated without spin–orbit coupling, which would split Hf 5d and Sn 5p.", "The remaining notes are on the crystal's structure and ground state.", "r²SCAN puts grey tin, the reference for Sn, about 0.1 eV per atom too far below white tin, the metal (against the real difference in Mehl et al., arXiv:2010.07168). So a metal's formation energy can be about 0.1 eV too high for each Sn atom, as our fit to measured intermetallics also finds, with a wide scatter. That changes its energy above the hull only where elemental Sn is a competing phase."], "structure": {"cell": {"a": 6.901, "c": 11.418}, "sites": [["Hf", "4c", 0, 0, 0], ["Mo", "4a", 0, 0, 0.25], ["Sn", "16l", 0.1525, 0.6525, 0.1381]], "relaxed_in": "r²SCAN", "starting_structure": "a calculated one from the Alexandria database"}, "values": {"filled_shells": {"Hf 5d": {"electrons_per_atom": 2.9, "centre_eV": -2.51, "lower_mark_eV": -6.6, "upper_mark_eV": -0.7}, "Mo 4d": {"electrons_per_atom": 5.5, "centre_eV": -1.98, "lower_mark_eV": -4.9, "upper_mark_eV": -0.7}, "Sn 5s": {"electrons_per_atom": 1.4, "centre_eV": -7.3, "lower_mark_eV": -10.1, "upper_mark_eV": -2.9}, "Sn 5p": {"electrons_per_atom": 2.6, "centre_eV": -3.08, "lower_mark_eV": -7.8, "upper_mark_eV": -0.9}}, "states_at_the_fermi_level_per_eV_per_atom": 0.17, "mean_states_per_eV_per_atom_in_ranges_from_the_fermi_level": {"−1.5 to 0 eV": 0.68, "−0.3 to 0 eV": 0.25, "0 to 0.3 eV": 0.23, "0 to 1.5 eV": 0.5}, "shares_at_the_fermi_level_percent": {"Sn 5p": 35, "Hf 5d": 31, "Mo 4d": 20, "Sn 5s": 7, "the rest": 6}, "states_at_the_fermi_level_per_eV_per_atom_of_its_element": {"Hf 5d": 0.31, "Mo 4d": 0.21, "Sn 5s": 0.017, "Sn 5p": 0.089}}, "ground_state": {"method": "r²SCAN", "program": "our DFT code", "energy_above_hull_meV_per_atom": 27, "magnetic_order": "none"}, "notes_on_the_results": {"notes": ["Within 1.5 eV of the Fermi level the density of states, per eV and atom and averaged over about 0.1 eV, is highest (1.23) at the lower end of that range. Within 1.5 eV of the Fermi level it is lowest (0.17) at +0.05 eV."]}, "run_times": {"this_property": ["Our DFT code, r²SCAN single point with density of states (12 atoms, 6×6×6 k-mesh, 12×12×12 k-mesh for the density of states): 35 s on 16 vCPUs (Intel Xeon)."]}}